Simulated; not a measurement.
{"formula": "Mg2NiPd", "space_group": "P4/mmm", "property": "electric field gradients and quadrupole couplings", "method": {"name": "r²SCAN", "program": "our DFT code", "known_error": "In our tests on 74 crystals, none a known magnet or with a U, 83 quadrupole couplings lay typically 10% from the measured ones, but small ones can be far off, and in four salts with nearly degenerate d orbitals Fe's Mössbauer splittings were mostly 1.6 to 3 times too large."}, "notes": ["The gradients are for atoms at rest. Vzz is the tensor's principal value of largest size. A coupling is the size of eQVzz/h, for the isotope's tabulated quadrupole moment Q (Stone, IAEA, INDC(NDS)-0833, 2021).", "The gradient at Pd is what is left of large parts that cancel. In our repeats of gradients over 0.3 × 10²¹ V/m² that passed our other checks, our DFT code's and VASP's sizes differed by over a quarter at 3 of 36 sites of Pd and 12 of 55 of Pt.", "The gradient at Ni is less sure than the known error says. In our repeats of gradients over 0.3 × 10²¹ V/m² that passed our other checks, our DFT code's and VASP's sizes differed by over a quarter at 17 of 48 sites of Ni and 12 of 44 of Ir, against 4% of all others.", "The gradients are those of the magnetic state, whose order, uneven filling of the orbitals or slight distortion can give a site a gradient or an asymmetry that the structure's symmetry forbids. Where it makes a site's atoms differ, the largest is given. An NQR line leaves out the hyperfine field of that order, which would split it."], "caution": "Some of these results are doubtful; see the notes after them.", "values": {"sites": {"Mg": {"Vzz_1e21_V_per_m2": -0.02}, "Ni": {"Vzz_1e21_V_per_m2": -0.61, "asymmetry": 0.0, "isotope": "61Ni", "quadrupole_coupling_size_MHz": 2.39, "highest_NQR_line_MHz": 1.19}, "Pd": {"Vzz_1e21_V_per_m2": 0.28, "asymmetry": 0.0, "isotope": "105Pd", "quadrupole_coupling_size_MHz": 4.46, "highest_NQR_line_MHz": 1.34}}}, "structure": {"cell": {"a": 3.087, "c": 6.191}, "sites": [["Mg", "2g", 0, 0, 0.2403], ["Ni", "1c", 0.5, 0.5, 0], ["Pd", "1d", 0.5, 0.5, 0.5]], "relaxed_in": "r²SCAN", "starting_structure": "a calculated one from the Alexandria database"}, "ground_state": {"method": "r²SCAN", "program": "our DFT code", "energy_above_hull_meV_per_atom": 44, "magnetic_order": "ferromagnetic", "kind_of_order_is_decided_in_this_method": false}, "notes_on_the_results": {"notes": ["At Ni and Pd, a coarser mesh of k-points may change the gradient by up to a quarter, or by 0.04 × 10²¹ V/m² where it is small.", "At Mg the asymmetry comes out as 0.00, with Vzz along c, and 25Mg's coupling and highest NQR line as 0.08 and 0.024 MHz. Only Vzz is given as a value, and it shows only that the gradient is near zero, since in a metal so small a one may be mostly the k-mesh's noise.", "The remaining notes are on the crystal's structure and ground state.", "The magnetic order is undecided, since the lowest states are too close to rank with confidence. DFT often gives a metal weak moments that the real one lacks, so this one's may not be real."]}, "run_times": {"this_property": ["Our DFT code, r²SCAN single point with electric field gradients, 2 runs (4 atoms, spin-polarised): 59 s (6,498 k-points) and 89 s (16,848 k-points) on 16 vCPUs (Intel Xeon)."]}}